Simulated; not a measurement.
{"formula": "MoSeS", "space_group": "P-3m1", "property": "self-trapping of a carrier as a small polaron", "of": {"carrier": "hole"}, "method": {"name": "r²SCAN+rVV10 supercell at one k-point, searched from several distortions in PBEsol, with the carrier's self-interaction avoided by taking its energy from an orbital of the distorted, neutral cell and its forces from a run with a twentieth of it", "program": "VASP 6.6.1, with our DFT code for the permittivities", "known_error": "In 34 cases in oxides and halides, of which only three were free holes, it agreed with measurement on whether a carrier traps itself."}, "notes": ["A starting distortion around a single atom was calculated for Mo, S and Se."], "caution": "The crystal's structure or ground state is in some doubt; see the notes after the results.", "values": {"trapping_energy_eV": 0.0}, "structure": {"cell": {"a": 3.238, "c": 12.775}, "sites": [["Mo", "2d", "1/3", "2/3", 0.2401], ["Se", "2d", "1/3", "2/3", 0.6276], ["S", "2d", "1/3", "2/3", 0.8791]], "relaxed_in": "r²SCAN+rVV10", "starting_structure": "a calculated one from the Open Quantum Materials Database"}, "ground_state": {"method": "r²SCAN+rVV10", "program": "our DFT code", "energy_above_hull_meV_per_atom": 10, "magnetic_order": "none"}, "notes_on_the_results": {"notes": ["The supercell has 54 atoms, and its images lie 9.7 Å apart. In that cell, at one mean-value k-point, away from Γ, VASP relaxed six starting distortions with PBEsol, in which none bound the hole, and then the likeliest of them with r²SCAN+rVV10. In r²SCAN+rVV10, at that k-point, the undistorted cell's highest filled orbital is 64% on Mo and 34% on S, counting only what lies within spheres about the atoms.", "No self-trapped hole was found. From the likeliest starting structure it spread too far to count as localised in both functionals, even when the forces that it exerts on the atoms were artificially increased. So the trapping energy is given as 0. A large polaron, wider than the cell, isn't ruled out.", "The remaining notes are on the crystal's structure and ground state.", "At its size, the gap in r²SCAN+rVV10 is typically 20 to 40% too narrow, by our tests, and can be under half the real one."]}, "run_times": {"this_property": ["Our DFT code, r²SCAN single point, 2 runs (6 atoms): 5 s (98 k-points) and 9 s (432 k-points) on 4 vCPUs.", "Our DFT code, r²SCAN single point with band energies, 3 runs (6 atoms, 225 k-points): from 5 s (bands at 21 k-points) to 13 s (bands at 179 k-points) on 4 vCPUs (AMD EPYC), summing to 26 s.", "Our DFT code, r²SCAN DFPT Γ-point phonons, permittivity and Born charges with their ground state (6 atoms, 225 k-points, further k-points of its own for the field's response): 25 s on 16 vCPUs (AMD EPYC)."]}}